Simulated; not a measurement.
{"series": "One O atom in each repeat of the asymmetric 86° boundary (8 -9 1 5)/(4 -3 -1 -15) of Ru (hcp)", "what_changes": "its site, of which the three lowest are chosen and the rest sampled", "about": "These values are gathered from the members' own records, and the series may have further members that aren't given here. A pair of members is compared in the methods that have both. The methods disagree on it if two put it in opposite orders, each by more than any stated margin, and it's otherwise too close to tell if one is within that margin. Signs are counted likewise. A percentage is null where the mean size is within the margin. Agreement between methods doesn't show that they're right.", "quantities": [{"quantity": "the added specific resistance at 300 K, in fΩ m²", "methods_and_checks": ["Plane-wave DFT, of one flat boundary in a small repeat, which r²SCAN relaxed from learned potentials' proposals. Clean, it has about 0.81 fΩ m² in r²SCAN. A resistance is from the Landauer transmission, and leaves out the perfect crystals' ballistic one. We found no usable measurement of what a known amount of an impurity adds to a boundary's resistance. On elemental metals' clean boundaries this method missed its lab check, as in earlier studies, since real polycrystals resisted up to several times as much. These energies haven't been compared with measurements."], "members": [{"member": "number 1 of a learned potential's 143 sites", "r²SCAN": 0.037, "PBEsol": 0.036, "LAK": 0.04}, {"member": "number 2 of a learned potential's 143 sites", "r²SCAN": 0.032, "PBEsol": 0.032, "LAK": 0.032}, {"member": "number 3 of a learned potential's 143 sites", "r²SCAN": 0.017, "PBEsol": 0.017, "LAK": 0.015}, {"member": "number 11 of a learned potential's 143 sites", "r²SCAN": -0.008, "PBEsol": -0.008, "LAK": -0.009}, {"member": "number 27 of a learned potential's 143 sites", "r²SCAN": 0.006, "PBEsol": 0.005, "LAK": 0.007}, {"member": "number 42 of a learned potential's 143 sites", "r²SCAN": 0.03, "PBEsol": 0.029, "LAK": 0.03}, {"member": "number 58 of a learned potential's 143 sites", "r²SCAN": 0.054, "PBEsol": 0.056, "LAK": 0.052}, {"member": "number 74 of a learned potential's 143 sites", "r²SCAN": 0.031, "PBEsol": 0.028, "LAK": 0.033}, {"member": "number 89 of a learned potential's 143 sites", "note": "Atoms in the middle between the two boundaries lie up to 0.2 Å from the crystal's sites, so the junction is strained where it meets the perfect crystals, and a longer cell may give other values.", "r²SCAN": 0.06, "PBEsol": 0.059, "LAK": 0.063}, {"member": "number 105 of a learned potential's 143 sites", "r²SCAN": 0.049, "PBEsol": 0.047, "LAK": 0.05}, {"member": "number 120 of a learned potential's 143 sites", "note": "The host has changed its form, which the added resistance includes. With the guests taken out again, r²SCAN relaxes it to 0.55 eV a repeat above the clean form, where it has 0.804 fΩ m² against the clean form's 0.814.", "r²SCAN": 0.04, "PBEsol": 0.039, "LAK": 0.04}, {"member": "number 136 of a learned potential's 143 sites", "r²SCAN": 0.029, "PBEsol": 0.03, "LAK": 0.03}], "agreement": {"margin": 0.01, "all methods": {"on_each_member's_sign": {"agree": 10, "disagree": 0, "too_close_to_tell": 2}, "on_each_pair's_order": {"agree": 46, "disagree": 0, "too_close_to_tell": 20}}, "PBEsol against r²SCAN": {"on_each_member's_sign": {"agree": 10, "disagree": 0, "too_close_to_tell": 2}, "on_each_pair's_order": {"agree": 48, "disagree": 0, "too_close_to_tell": 18}, "mean_difference": -0.000583, "mean_absolute_difference_as_percent_of_the_mean_size": 3.3, "mean_absolute_difference_in_changes_between_members_as_percent_of_their_mean_size": 6.5}, "LAK against r²SCAN": {"on_each_member's_sign": {"agree": 10, "disagree": 0, "too_close_to_tell": 2}, "on_each_pair's_order": {"agree": 46, "disagree": 0, "too_close_to_tell": 20}, "mean_difference": 0.0005, "mean_absolute_difference_as_percent_of_the_mean_size": 4.1, "mean_absolute_difference_in_changes_between_members_as_percent_of_their_mean_size": 8.8}}}, {"quantity": "the segregation energy from the bulk, in eV for each guest, which favours the boundary if negative", "methods_and_checks": ["Plane-wave DFT, of one flat boundary in a small repeat, which r²SCAN relaxed from learned potentials' proposals. Clean, it has about 0.81 fΩ m² in r²SCAN. A resistance is from the Landauer transmission, and leaves out the perfect crystals' ballistic one. We found no usable measurement of what a known amount of an impurity adds to a boundary's resistance. On elemental metals' clean boundaries this method missed its lab check, as in earlier studies, since real polycrystals resisted up to several times as much. These energies haven't been compared with measurements."], "members": [{"member": "number 1 of a learned potential's 143 sites", "r²SCAN": -2.1, "PBEsol": -2.1, "RPBE": -1.96}, {"member": "number 2 of a learned potential's 143 sites", "r²SCAN": -2.11, "PBEsol": -2.21, "RPBE": -1.97}, {"member": "number 3 of a learned potential's 143 sites", "r²SCAN": -2.1, "PBEsol": -2.08, "RPBE": -1.96}, {"member": "number 11 of a learned potential's 143 sites", "r²SCAN": -1.83, "PBEsol": -1.93, "RPBE": -1.71}, {"member": "number 27 of a learned potential's 143 sites", "r²SCAN": -1.71, "PBEsol": -1.9, "RPBE": -1.64}, {"member": "number 42 of a learned potential's 143 sites", "r²SCAN": -1.7, "PBEsol": -1.72, "RPBE": -1.58}, {"member": "number 58 of a learned potential's 143 sites", "r²SCAN": -1.29, "PBEsol": -1.32, "RPBE": -1.23}, {"member": "number 74 of a learned potential's 143 sites", "r²SCAN": -0.95, "PBEsol": -1.05, "RPBE": -0.89}, {"member": "number 89 of a learned potential's 143 sites", "note": "Atoms in the middle between the two boundaries lie up to 0.2 Å from the crystal's sites, so the junction is strained where it meets the perfect crystals, and a longer cell may give other values.", "r²SCAN": -0.84, "PBEsol": -0.81, "RPBE": -0.77}, {"member": "number 105 of a learned potential's 143 sites", "r²SCAN": -0.96, "PBEsol": -1.02, "RPBE": -0.93}, {"member": "number 120 of a learned potential's 143 sites", "note": "The host has changed its form, which the added resistance includes. With the guests taken out again, r²SCAN relaxes it to 0.55 eV a repeat above the clean form, where it has 0.804 fΩ m² against the clean form's 0.814.", "r²SCAN": -0.58, "PBEsol": -0.55, "RPBE": -0.55}, {"member": "number 136 of a learned potential's 143 sites", "r²SCAN": -0.15, "PBEsol": -0.1, "RPBE": -0.13}], "agreement": {"margin": 0.1, "all methods": {"on_each_member's_sign": {"agree": 11, "disagree": 0, "too_close_to_tell": 1}, "on_each_pair's_order": {"agree": 60, "disagree": 0, "too_close_to_tell": 6}}, "PBEsol against r²SCAN": {"on_each_member's_sign": {"agree": 11, "disagree": 0, "too_close_to_tell": 1}, "on_each_pair's_order": {"agree": 60, "disagree": 0, "too_close_to_tell": 6}, "mean_difference": -0.0392, "mean_absolute_difference_as_percent_of_the_mean_size": 4.5, "mean_absolute_difference_in_changes_between_members_as_percent_of_their_mean_size": 10.8}, "RPBE against r²SCAN": {"on_each_member's_sign": {"agree": 12, "disagree": 0}, "on_each_pair's_order": {"agree": 60, "disagree": 0, "too_close_to_tell": 6}, "mean_difference": 0.0833, "mean_absolute_difference_as_percent_of_the_mean_size": 6.1, "mean_absolute_difference_in_changes_between_members_as_percent_of_their_mean_size": 7.0}}}]}